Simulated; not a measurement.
{"property": "formation energy and charge levels of a defect in a 2D semiconductor or insulator", "host": "monolayer MoSe₂ (2H)", "formula": "MoSe2", "defect": "an adatom of Si", "symbol": "Si_ad", "series": ["Adatoms on monolayer MoSe₂, with what is put in changing", "Monolayers with Si as an adatom, with the host changing"], "method": "Plane-wave PAW DFT in our DFT code, on a free-standing monolayer that repeats only in its plane, with no symmetry and no vibrations. r²SCAN+rVV10 made 99 rough relaxations in a cell of 48 sites at one k-point, from different sites, remade bonds, random moves and net spins, and from the lowest neutral shapes among 120 relaxations in the learned potential PET-MAD and in another. r²SCAN+rVV10 relaxed the lowest few at each charge in the main cell of 108 sites at Γ, and HSE06, which has no dispersion here, relaxed the lowest few of those, and each charge's shape at the next. r²SCAN+rVV10 also tried HSE06's lowest. rev-vdW-DF2 relaxed only r²SCAN+rVV10's lowest, or failing that HSE06's. Each of these three functionals has its own lattice, which is held. Forces were brought under 0.025 eV/Å. The charges from −2 to +2 were tried. The screened hybrid is a single point on HSE06's structure. It is r²SCAN with a share of exact exchange that follows the sheet's calculated screening, from 6% at short range to 100% at long range. Spin–orbit coupling is only in the values that name it, which are single points with any moment along the normal. Each listed charge's lowest state in the main cell was tested by our DFT code's search for lower electronic states. A charged cell is corrected to a lone defect by our own form of the dielectric-slab correction (after Komsa and others, Phys. Rev. X 4, 031044), with r²SCAN+rVV10's static polarisabilities and the far atoms' potentials.", "lab_check_and_known_error": "This kind missed its lab check for levels, sites and ionisation energies, and passed it for the type of doping. The levels were measured by tunnelling in Mo and W dichalcogenides on substrates, while these sheets are free, and are themselves uncertain by 0.1 to 0.35 eV. With spin–orbit shifts added, HSE06's one-electron levels missed 21 measured depths by 0.30 eV on average (14% of the gap, against a mark of 10%), mostly by being shallower, and ordered 87% of clearly different pairs rightly. Its charge transition levels missed 12 by 0.29 eV (15%), the screened hybrid's by 0.27 (14%), and both ordered only 55% rightly. HSE06 had the measured type of doping in 24 of 26 cases, and the site, shape or spin in 10 of 14, some of them measured on thicker crystals, and two hosts' ionisation energies missed by 3% on average. Before doubtful measurements were set aside those were 25 of 29, 10 of 15 and, for three hosts, 6%. No formation energy was checked against a measurement. In r²SCAN+rVV10, and mostly in Mo and W dichalcogenides, a cell about twice as large moved formation energies and levels by 0.02 eV on average (under 1% of the mean energy or gap), though a shallow carrier's can move by 0.2. In that functional VASP repeated 49 formation energies to 0.02 eV on average (0.7% of their mean size), and 99 levels to under 0.01 eV (0.3% of the gap). In 59 cases from across this kind, a search with three times the starts found an HSE06 state that was over 0.1 eV lower (4% of a typical gap) at 10 of 195 charges, by up to 0.85 eV, though at none in a Mo or W dichalcogenide.", "definitions": "A defect counts as named while its guests stay near their sites and no other atom leaves its own by most of a bond. Other defects of the same atoms, such as swaps, weren't searched in full. Charge transition levels are thermodynamic, between the lowest shapes and spins found at each charge, and include the weakly screened energy of charging a sheet in vacuum. Of the band gaps, only the screened hybrid's and G₀W₀'s have that energy too, so a level just beyond another method's edge (a negative depth) can be inside a free sheet's gap. The screened hybrid's depths can be a few tenths of an eV too large, as its gap is mostly wider than G₀W₀'s and lacks spin–orbit coupling. A substrate or a dielectric would narrow the gap, and make donors and acceptors shallower. A carrier spreads over the cell if its mean weight on the outer half of the atoms is over 60% of that on all. A charge that is only such a carrier isn't counted, and a method that doesn't hold a charge has no value for its levels. A defect that is positive at mid-gap acts as a donor, and one that is negative as an acceptor, while a neutral one may still be a deep trap. There two charges are given where a level lies within 0.1 eV, and a neutral defect's spread carrier counts as given up. The screening length is 2π times the in-plane polarisability. One-electron levels are Kohn–Sham eigenvalues above that method's valence band, aligned by the far atoms with no charge correction. They're among the ten bands on either side of the last filled one, less those that spread over the cell. Without spin or spin–orbit coupling each holds two electrons. HSE06's solid reservoirs have r²SCAN+rVV10's cells, which are scaled to its own minimum unless they hold layers, chains or molecules. In a limit that is rich in one of the host's elements, the monolayer sets the other's, and no further compound is considered. A method in which the monolayer is unstable against its elements has no such limits. Heights count from the bent sheet, and nearest atoms are in Å from the defect's middle, with z along the normal. Moments are Hirshfeld's. A small v is a vacancy.", "notes": ["In HSE06 and r²SCAN+rVV10 neutral Si_ad is metastable, since the same atoms are lower as another defect, which is described at the end. No barrier between them was calculated, and no other neutral value is of that form.", "In HSE06 the level to the charge -2 lies well inside the conduction band, and isn't listed."], "host_values": {"lattice_constants_Å": {"HSE06": [3.281], "r²SCAN+rVV10": [3.304], "rev-vdW-DF2": [3.304]}, "bonds_in_HSE06_Å": {"Mo–Se": [2.51]}, "band_gap_eV": {"HSE06": 1.98, "screened hybrid": 2.44, "r²SCAN+rVV10": 1.57, "rev-vdW-DF2": 1.49, "r²SCAN+rVV10 with spin–orbit coupling": 1.46, "G₀W₀ from r²SCAN, on HSE06's structure": 2.18}, "valence_band_from_the_vacuum_eV": {"HSE06": -5.72, "screened hybrid": -5.99, "r²SCAN+rVV10": -5.58, "rev-vdW-DF2": -5.53, "r²SCAN+rVV10 with spin–orbit coupling": -5.48}, "static_screening_length_in_r²SCAN+rVV10_Å": 49.5, "carriers_trapped_by_the_perfect_sheet": {"about": "In the same cells and methods, the sheet with no defect was searched for a pair of holes or of electrons that traps itself, from joined atoms and broken bonds, and in HSE06 for a single carrier, from a few distortions. A positive depth means that they are lower trapped than in the band, and a negative one that the state is metastable. No barrier to trapping was calculated, and none of this was checked against a measurement.", "states": [{"carriers": "an electron", "structure_in_HSE06": "No bond is made or broken. The largest moment is 0.53 μB, on Mo.", "transition": "(0/-1)", "below_the_conduction_band_eV": {"HSE06": -0.29, "screened hybrid": -0.07}}]}, "formation_energy_eV_per_formula_unit": {"HSE06": -2.31, "r²SCAN+rVV10": -2.05, "rev-vdW-DF2": -1.85}}, "formation_energy_when_neutral_eV": {"caution": "Some of these results are doubtful; see the notes after them.", "from diamond-structure Si": {"HSE06": 3.54, "r²SCAN+rVV10": 3.46, "rev-vdW-DF2": 3.28}, "notes_on_the_results": {"caution": ["At the charge 0 the same atoms were 1.3 eV lower as another defect, in HSE06, which isn't counted."]}}, "energy_released_as_the_free_neutral_atom_joins_the_sheet_eV": {"HSE06": 1.03, "r²SCAN+rVV10": 1.35, "rev-vdW-DF2": 1.34}, "charge_with_the_Fermi_level_at_mid_gap": {"HSE06": "+1 or 0", "screened hybrid": "0", "r²SCAN+rVV10": "+1 or 0", "rev-vdW-DF2": "+1 or 0"}, "charges_stable_within_the_gap": {"HSE06": [2, 1, 0], "screened hybrid": [2, 1, 0]}, "charge_transition_levels": [{"transition": "(+2/+1)", "from_the_vacuum_eV": {"HSE06": -5.33, "screened hybrid": -5.4, "r²SCAN+rVV10": -5.45, "rev-vdW-DF2": -5.5, "r²SCAN+rVV10 with spin–orbit coupling": -5.44}, "above_the_valence_band_eV": {"HSE06": 0.39, "screened hybrid": 0.59, "r²SCAN+rVV10": 0.13, "rev-vdW-DF2": 0.03, "r²SCAN+rVV10 with spin–orbit coupling": 0.04}, "below_the_conduction_band_eV": {"HSE06": 1.59, "screened hybrid": 1.85, "r²SCAN+rVV10": 1.44, "rev-vdW-DF2": 1.46, "r²SCAN+rVV10 with spin–orbit coupling": 1.42}}, {"transition": "(+1/0)", "caution": "Some of these results are doubtful; see the notes after them.", "from_the_vacuum_eV": {"HSE06": -4.79, "screened hybrid": -4.87, "r²SCAN+rVV10": -4.84, "rev-vdW-DF2": -4.82, "r²SCAN+rVV10 with spin–orbit coupling": -4.84}, "above_the_valence_band_eV": {"HSE06": 0.94, "screened hybrid": 1.12, "r²SCAN+rVV10": 0.74, "rev-vdW-DF2": 0.72, "r²SCAN+rVV10 with spin–orbit coupling": 0.64}, "below_the_conduction_band_eV": {"HSE06": 1.04, "screened hybrid": 1.32, "r²SCAN+rVV10": 0.83, "rev-vdW-DF2": 0.78, "r²SCAN+rVV10 with spin–orbit coupling": 0.82}, "notes_on_the_results": {"caution": ["At the charge 0 the same atoms were 1.3 eV lower as another defect, in HSE06, which isn't counted."]}}, {"transition": "(0/-1)", "caution": "Some of these results are doubtful; see the notes after them.", "from_the_vacuum_eV": {"HSE06": -3.53, "screened hybrid": -3.53, "r²SCAN+rVV10": -3.64, "rev-vdW-DF2": -3.86, "r²SCAN+rVV10 with spin–orbit coupling": -3.63}, "above_the_valence_band_eV": {"HSE06": 2.2, "screened hybrid": 2.46, "r²SCAN+rVV10": 1.94, "rev-vdW-DF2": 1.68, "r²SCAN+rVV10 with spin–orbit coupling": 1.85}, "below_the_conduction_band_eV": {"HSE06": -0.22, "screened hybrid": -0.02, "r²SCAN+rVV10": -0.37, "rev-vdW-DF2": -0.18, "r²SCAN+rVV10 with spin–orbit coupling": -0.38}, "notes_on_the_results": {"caution": ["In HSE06 and the screened hybrid the perfect sheet's own level for trapped electrons is deeper than this one or within 0.2 eV of it, so in this step the defect holds them little better, if at all. At the charge -1 the carrier is lower when spread over the cell in r²SCAN+rVV10, where a higher state that holds it is counted. At the charge 0 the same atoms were 1.3 eV lower as another defect, in HSE06, which isn't counted."]}}], "agreement_of_the_methods": "HSE06, r²SCAN+rVV10 and rev-vdW-DF2 agree on the sign of the formation energy from the elements, and span 0.26 eV, or 7% of the largest. HSE06, screened hybrid, r²SCAN+rVV10 and rev-vdW-DF2 agree on its charge at mid-gap, though a level lies close to there. From the vacuum, the 4 functionals' (+2/+1) levels span 0.17 eV, or 9% of HSE06's gap. From the vacuum, the 4 functionals' (+1/0) levels span 0.08 eV, or 4% of HSE06's gap. From the vacuum, the 4 functionals' (0/-1) levels span 0.33 eV, or 17% of HSE06's gap.", "states": [{"charge": 2, "method": "HSE06", "net_spin_μB": 0, "structure": "One Si lies 1.37 Å beyond the sheet's outer plane of atoms, in line with a site of Mo along the normal, with 3 Se at 2.43 Å and 1 Mo at 2.93 Å.", "Bader_charges_e": ["Si +1.05"], "one_electron_levels_in_the_gap_eV": {"HSE06": ["1.64 (×2): empty, 50% on Mo, 32% on Se, 18% on Si", "1.77: empty, 80% on Mo, 19% on Se", "1.91 (×2): empty, 58% on Mo, 40% on Se"], "r²SCAN+rVV10 with spin–orbit coupling": ["1.10 (×2): empty", "1.14 (×2): empty", "1.26 (×2): empty", "1.37 (×4): empty"]}, "charge_correction_eV": 3.01, "nearest_atoms": ["Si 0.00 0.00 3.11", "Se 0.00 2.03 1.78", "Se 1.76 -1.02 1.78", "Se -1.76 -1.02 1.78", "Mo 0.00 0.00 0.18"]}, {"charge": 1, "method": "HSE06", "net_spin_μB": 1, "structure": "One Si lies 1.60 Å beyond the sheet's outer plane of atoms, bridging two atoms, with 2 Se at 2.41 Å.", "largest_moments_μB": ["Si 0.45", "Mo 0.15", "Mo 0.15"], "Bader_charges_e": ["Si +0.78"], "one_electron_levels_in_the_gap_eV": {"HSE06": ["0.80: up, filled, 40% on Si, 32% on Mo, 28% on Se", "1.86: up, empty, 79% on Mo, 18% on Se", "1.96: up, empty, 55% on Mo, 34% on Se, 11% on Si", "1.79: down, empty, 46% on Mo, 33% on Se, 21% on Si", "1.88: down, empty, 81% on Mo, 17% on Se"], "r²SCAN+rVV10 with spin–orbit coupling": ["0.80: filled", "1.32: empty", "1.37 (×3): empty", "1.40: empty", "1.44: empty"]}, "charge_correction_eV": 0.77, "nearest_atoms": ["Si 0.00 0.00 3.32", "Se 1.36 -1.22 1.74", "Se -0.37 1.78 1.74", "Se -2.08 -1.20 1.73", "Mo -0.38 -0.22 0.14", "Se 2.95 1.70 1.72"]}, {"charge": 0, "method": "HSE06", "net_spin_μB": 2, "structure": "One Si lies 2.32 Å beyond the sheet's outer plane of atoms, in line with a site of Se along the normal, with 1 Se at 2.34 Å.", "largest_moments_μB": ["Si 1.30", "Mo 0.18", "Mo 0.18", "Mo 0.18", "Se 0.11", "Mo -0.06", "Mo -0.06"], "Bader_charges_e": ["Si +0.34"], "one_electron_levels_in_the_gap_eV": {"HSE06": ["0.64 (×2): up, filled, 63% on Si, 19% on Mo, 18% on Se"], "r²SCAN+rVV10 with spin–orbit coupling": ["0.50 (×2): filled"]}, "nearest_atoms": ["Si 0.00 0.00 3.97", "Se 0.00 -0.01 1.63", "Se -1.64 2.84 1.66", "Se 1.65 2.84 1.66", "Se -3.28 0.00 1.65", "Se 3.29 0.00 1.66", "Se -1.64 -2.85 1.66", "Se 1.64 -2.85 1.66"], "next_states_found": [{"higher_by_eV": {"HSE06": 0.18}, "net_spin_μB": 0, "structure": "One Si lies 2.31 Å beyond the sheet's outer plane of atoms, in line with a site of Se along the normal, with 1 Se at 2.33 Å. Its moments are opposed (a broken-symmetry state), so this isn't a true gap between multiplets."}, {"higher_by_eV": {"HSE06": 0.19}, "net_spin_μB": 2, "structure": "One Si lies 1.91 Å beyond the sheet's outer plane of atoms, bridging two atoms, with 2 Se at 2.48 Å."}]}, {"charge": -1, "method": "HSE06", "net_spin_μB": 1, "structure": "One Si lies 1.87 Å beyond the sheet's outer plane of atoms, bridging two atoms, with 2 Se at 2.39 and 2.41 Å.", "largest_moments_μB": ["Mo 0.50", "Mo 0.45", "Mo -0.12", "Si 0.09", "Mo -0.06", "Mo 0.06"], "Bader_charges_e": ["Si +0.51"], "one_electron_levels_in_the_gap_eV": {"HSE06": ["1.23: up, filled, 38% on Mo, 34% on Si, 28% on Se", "1.30: up, filled, 57% on Mo, 27% on Se, 16% on Si", "1.30: down, filled, 41% on Si, 33% on Mo, 26% on Se"], "r²SCAN+rVV10 with spin–orbit coupling": ["1.00: filled", "1.15: filled", "1.23: filled"]}, "charge_correction_eV": 0.76, "nearest_atoms": ["Si 0.00 0.00 3.53", "Se 0.82 1.40 1.77", "Se -0.76 -1.35 1.68", "Se -2.41 1.44 1.69", "Se 2.54 -1.41 1.67", "Mo 0.94 -0.48 0.00"]}], "lowest_neutral_shapes_of_the_search": [{"method": "r²SCAN+rVV10, roughly, in the small cell", "above_the_lowest_eV": 0.0, "net_spin_μB": 2, "structure": "One Si lies 2.31 Å beyond the sheet's outer plane of atoms, in line with a site of Se along the normal, with 1 Se at 2.33 Å."}, {"method": "r²SCAN+rVV10, roughly, in the small cell", "above_the_lowest_eV": 0.19, "net_spin_μB": 0, "structure": "One Si lies 1.73 Å beyond the sheet's outer plane of atoms, bridging two atoms, with 2 Se at 2.38 Å."}, {"method": "r²SCAN+rVV10, roughly, in the small cell", "above_the_lowest_eV": 0.2, "net_spin_μB": 2, "structure": "One Si lies 1.91 Å beyond the sheet's outer plane of atoms, bridging two atoms, with 2 Se at 2.47 Å."}], "the_same_neutral_atoms_as_another_defect": {"lower_by_eV": {"HSE06": 1.3, "r²SCAN+rVV10": 1.25}, "method": "HSE06", "net_spin_μB": 0, "structure": "One Se lies 2.18 Å outwards from a site of Se, with 1 Si at 2.11 Å. From it, that site's other neighbours are 3 Mo at 4.28 (×2) and 4.30 Å. One Si lies 0.07 Å outwards and 0.10 Å sideways from a site of Se, with 1 Se at 2.11 Å and 3 Mo at 2.49 and 2.62 (×2) Å."}, "run_times": ["r²SCAN+rVV10 single point in our DFT code (48 atoms): 16 s on 4 vCPUs (AMD EPYC).", "r²SCAN+rVV10 rough relaxations of the search, up to eight in turn, in our DFT code, 20 runs (49 atoms): 54 to 5,631 s each on 4 vCPUs (AMD EPYC, Intel Xeon).", "relaxations with a learned potential, and not DFT (49 atoms): 5 s on one shared H100.", "relaxations with the learned potential PET-MAD, and not DFT (49 atoms): 157 s on 16 vCPUs (AMD EPYC).", "r²SCAN+rVV10 single point in our DFT code, 7 runs (108 to 109 atoms): 33 to 199 s each on 16 vCPUs (AMD EPYC, Intel Xeon).", "r²SCAN+rVV10 relaxation in our DFT code, 16 runs (109 atoms): 79 to 848 s each on 16 vCPUs (AMD EPYC, Intel Xeon).", "HSE06 single point in our DFT code (108 atoms): 18 s on one H200.", "HSE06 relaxation in our DFT code, 8 runs (109 atoms): 11 to 53 s each on one H200.", "HSE06 relaxation in our DFT code, 10 runs (109 atoms): 257 to 2,754 s each on 16 vCPUs (AMD EPYC, Intel Xeon).", "r²SCAN+rVV10 search for a lower electronic state in our DFT code, 8 runs (109 atoms): 212 to 5,608 s each on 16 vCPUs (AMD EPYC, Intel Xeon).", "HSE06 search for a lower electronic state in our DFT code (109 atoms): 4,337 s on 16 vCPUs (AMD EPYC).", "HSE06 search for a lower electronic state in our DFT code, 4 runs (109 atoms): 34 to 51 s each on one H200.", "screened hybrid single point in our DFT code (108 atoms): 23 s on one H200.", "screened hybrid single point with a search for a lower electronic state in our DFT code, 4 runs (109 atoms): 37 to 126 s each on one H200.", "rev-vdW-DF2 single point in our DFT code (108 atoms): 30 s on 16 vCPUs (AMD EPYC).", "rev-vdW-DF2 relaxation with a search for a lower electronic state in our DFT code, 5 runs (109 atoms): 79 to 257 s each on 16 vCPUs (AMD EPYC, Intel Xeon).", "r²SCAN+rVV10 spin–orbit single point in our DFT code (108 atoms): 14 s on one H200.", "r²SCAN+rVV10 spin–orbit single point with a search for a lower electronic state in our DFT code, 4 runs (109 atoms): 18 to 46 s each on one H200.", "HSE06 search for a lower electronic state in our DFT code, 2 runs (109 atoms): 4,278 to 8,913 s each on 32 vCPUs (AMD EPYC 9755, Intel Xeon).", "screened hybrid single point with a search for a lower electronic state in our DFT code (109 atoms): 151 s on one H100.", "r²SCAN+rVV10 spin–orbit single point with a search for a lower electronic state in our DFT code (109 atoms): 26 s on one H100."]}